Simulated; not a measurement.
{"formula": "ZnWO4", "space_group": "P2/c", "property": "the optical frequencies, with the atoms that move in each", "method": {"name": "lattice dynamics at Γ, starting from the crystal as relaxed in PBE+U (U = 6.2 eV on W)", "program": "our DFT code", "run_in": "PBE+U", "as_run": ["Our DFT code calculated the vibrations at Γ by perturbation theory in PBE+U, for the relaxed crystal."], "in_general": "The harmonic frequencies at the zone centre of the primitive cell are calculated in the ground state's own method and magnetic order, for a metal or an insulator. They leave out the longitudinal shift, anharmonicity and the rest of the zone, so they can't show that a crystal is stable. Against 15 or more crystals' measurements, r²SCAN's and HSE06's highest frequency was typically 2 or 3% off, more if soft. Our DFT code gives the force constants, or VASP the forces on displaced atoms, from which our own scripts take them. The scripts impose the crystal's symmetry and the acoustic sum rule, and find the modes."}, "notes": ["Our DFT code calculated the vibrations at Γ by perturbation theory in PBE+U, for the relaxed crystal."], "values": {"lowest_optical_vibration_at_Γ_in_cm⁻¹": 83, "highest_vibration_at_Γ_without_the_longitudinal_shift_in_cm⁻¹": 861}, "structure": {"cell": {"a": 4.737, "b": 5.807, "c": 4.976, "beta": 91.03}, "sites": [["Zn", "2e", 0, 0.1802, 0.25], ["W", "2f", 0.5, 0.6805, 0.25], ["O", "4g", 0.2441, 0.1272, 0.5968], ["O", "4g", 0.2858, 0.3941, 0.0632]], "relaxed_in": "PBE+U (U = 6.2 eV on W)", "starting_structure": "a measured one from the Crystallography Open Database"}, "notes_on_the_results": {"notes": ["Optical vibrations at Γ in cm⁻¹, each with the element that has the largest share of its kinetic energy: 83 (74% W), 112 (70% Zn), 130 (76% Zn), 135 (79% Zn), 135 (53% Zn), 161 (75% Zn), 163 (72% Zn), 180 (61% W), 186 (76% O), 229 (83% O), 249 (86% O), 262 (45% W), 266 (98% O), 269 (69% O), 302 (99% O), 306 (95% O), 326 (86% O), 330 (97% O), 340 (92% O), 392 (98% O), 410 (100% O), 430 (97% O), 484 (99% O), 487 (96% O), 517 (100% O), 519 (90% O), 620 (95% O), 633 (98% O), 670 (97% O), 718 (89% O), 744 (91% O), 822 (99% O), 861 (97% O). In a polar crystal these are the transverse frequencies.", "Each element's frequency in cm⁻¹, if one of its atoms moved in every primitive cell, all in step, with the other atoms held, as a root mean square over sites and directions: Zn 156, W 243 and O 490. The root mean square of all the frequencies at Γ, with the three acoustic ones as zero, is 417 cm⁻¹."]}, "run_times": {"this_calculation": ["Our DFT code, PBE+U DFPT Γ-point phonons with their ground state (12 atoms, 72 k-points): 43 s on 16 vCPUs (Intel Xeon)."]}}